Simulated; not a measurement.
{"formula": "CsY(SeO3)Cl2", "space_group": "P2_1/c", "property": "spin–orbit splittings at the band edges", "method": {"name": "r²SCAN with spin–orbit coupling", "program": "dft", "known_error": "In our tests on 11 semiconductors with no atom heavier than tellurium, r²SCAN's split-off energies were typically 5% under the measured ones (in Carrier and Wei, arXiv:cond-mat/0403409), while its gaps are usually too narrow, and its spin splittings have had only one test against measurement (Sakano et al., arXiv:1205.3005)."}, "notes": ["The bands, and so the gap, were made self-consistent with spin–orbit coupling, with no atom moved.", "The crystal has an inversion, which with time reversal keeps every level twofold, so no band's spins are split.", "Coordinates of k are in the reciprocal axes of the conventional cell.", "The remaining notes are on the crystal's structure and ground state.", "The gap in r²SCAN+rVV10 is typically 20 to 30% too narrow, by our tests."], "structure": {"cell": {"a": 6.623, "b": 6.933, "c": 17.593, "beta": 102.51}, "sites": [["Cs", "4e", 0.246, 0.2102, 0.0579], ["Y", "4e", 0.1388, 0.67, 0.2576], ["Se", "4e", 0.3611, 0.1785, 0.2948], ["Cl", "4e", 0.1262, 0.6907, 0.1071], ["Cl", "4e", 0.2342, 0.6383, 0.4108], ["O", "4e", 0.178, 0.1555, 0.7524], ["O", "4e", 0.1863, 0.5057, 0.7697], ["O", "4e", 0.4907, 0.6606, 0.2706]], "relaxed_in": "r²SCAN+rVV10", "starting_structure": "a calculated one from the Materials Project"}, "values": {"r²SCAN_gap_without_the_coupling_eV": 4.95, "r²SCAN_gap_with_the_coupling_eV": 4.94, "valence_top_at": "near k = (0.17, 0.25, 0.25)", "conduction_bottom_at": "near k = (0.42, 0, 0.08)", "valence_spin_splitting_meV": 0, "valence_spin_splitting_coefficient_α_eV_Å": 0, "conduction_spin_splitting_meV": 0, "conduction_spin_splitting_coefficient_α_eV_Å": 0}, "ground_state": {"method": "r²SCAN+rVV10", "program": "dft", "energy_above_hull_meV_per_atom": 3, "magnetic_order": "none"}, "notes_on_the_results": {"notes": ["Without the coupling, neither edge is a threefold level that lies clear of the other bands, so no split-off energy is given."]}, "run_times": {"this_property": ["r²SCAN single point (32 atoms, 12 k-points): 20 s on 4 vCPUs (AMD EPYC).", "r²SCAN single point (32 atoms, 60 k-points): 21 s on 16 vCPUs (AMD EPYC).", "r²SCAN single point with band energies, 3 runs (32 atoms, 12 k-points): from 12 s (bands at 15 k-points) to 23 s (bands at 58 k-points) on 16 vCPUs (AMD EPYC), summing to 55 s.", "r²SCAN+SOC single point with band energies (32 atoms, 12 k-points, with a search for the band edges over many further k-points): 34 s on 16 vCPUs (AMD EPYC).", "Together these used 31 vCPU-minutes."]}}